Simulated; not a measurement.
{"formula": "PtF4", "space_group": "Cmce", "property": "electric field gradients and quadrupole couplings", "method": {"name": "r²SCAN+rVV10", "program": "dft", "known_error": "In our tests on 74 crystals, 83 quadrupole couplings of various elements lay typically 10% from the measured ones, and within 25% four times in five, though small ones can be far off."}, "notes": ["The gradients are for atoms at rest. Vzz is the tensor's principal value of largest size. A site's number counts its element's sites in the structure's order.", "Spin–orbit coupling is left out, which can move the gradients at and beside Pt. In our tests it moved some heavy elements' by next to nothing, and Bi's in Bi₂Se₃ by over half."], "caution": "The crystal's structure or ground state is in some doubt; see the notes after the results.", "values": {"sites": {"Pt": {"Vzz_1e21_V_per_m2": null}, "F1": {"Vzz_1e21_V_per_m2": 23.3, "asymmetry": 0.78, "Vzz_axis": "at 26° to its shortest bond (to Pt)"}, "F2": {"Vzz_1e21_V_per_m2": 25.3, "asymmetry": 0.03, "Vzz_axis": "towards a neighbouring Pt"}}}, "structure": {"cell": {"a": 5.373, "b": 9.308, "c": 4.672}, "sites": [["Pt", "4a", 0, 0, 0], ["F", "8e", 0.25, 0.0928, 0.25], ["F", "8f", 0, 0.1535, 0.7279]], "relaxed_in": "r²SCAN+rVV10", "starting_structure": "a calculated one from the Alexandria database"}, "ground_state": {"method": "r²SCAN+rVV10", "program": "dft", "energy_above_hull_meV_per_atom": 73, "magnetic_order": "none"}, "notes_on_the_results": {"notes": ["In 10²¹ V/m², Vzz comes out as −40.4 (asymmetry 0.06) at Pt. That isn't given as a value, since it's what is left of large parts that cancel, on which our codes have disagreed.", "By Löwdin's projections, F1's p orbital along the axis of Vzz holds 1.62 electrons, and the two across it 1.91 each on average; F2's p orbital along the axis of Vzz holds 1.61 electrons, and the two across it 1.97 each on average. These counts move charge from anions to cations, so they compare only between sites with like neighbours, and to about 0.03 electron. In our tests such counts followed large changes of a gradient, but not always those of about 10%.", "The remaining notes are on the crystal's structure and ground state.", "The crystal's relaxation began in space group P2_1/c with 10 atoms in the primitive cell, and ended within 0.03 Å of the higher symmetry of space group Cmce.", "The crystal lies 73 meV per atom above another structure of this formula, a measured one (COD 4030430) in space group Fdd2.", "In our tests on compounds of Rh, Ir, Pd, Pt or Au with oxygen or a halogen, so narrow a gap in r²SCAN+rVV10 was typically 45 to 65% narrower than HSE06's, which may itself be too wide."]}, "run_times": {"this_property": ["r²SCAN+rVV10 single point with electric field gradients (10 atoms, 320 k-points): 24 s on 4 vCPUs (Intel Xeon).", "r²SCAN+rVV10 single point (10 atoms, 320 k-points): 31 s on 4 vCPUs (Intel Xeon).", "Together these used 3.7 vCPU-minutes."]}}